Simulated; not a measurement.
{"material": "amorphous SiO₂/largely crystalline HfO₂ with an oxide layer of 75% Ga and 25% Te", "family": "dipole layers between amorphous silica and largely crystalline hafnia", "design": {"dopant": "Te", "codopant": "Ga", "share": 75}, "added_cations_1e14_per_cm2": {"Ga": 5.44, "Te": 1.81}, "method": "Learned potentials made this structure. NEP89 quenched the two films, and PET-MAD relaxed them, and then, with every mass set to 25 u, melted the middle of the stack at 5000 K, held it at 3200 K for 4.5 ps, cooled it to 1400 K in 9 ps and then to 100 K, and relaxed it. r²SCAN at 500 eV (PAW, Γ point, dipole correction) then relaxed it for up to 12 steps, towards 0.12 eV/Å. Atoms tagged 0 stayed where the potentials put them, and those tagged 2 moved as one body. The undoped stacks' and crystalline oxides' values were calculated beforehand in the DFT code, with the same PAW files. A threshold shift is the vacuum step of a blank, which is the same stack with a layer of HfO₂, less this stack's.", "check_against_measurements": "This method missed its check: for six elements, differences between mean shifts were 0.32 V off, where 0.25 was allowed and predicting no change gives 0.44. That supports a large change's direction, and not its size. The other quantities are unchecked. No measured shift was compared for Ga. No measured shift was compared for Te.", "limits": "There is no silicon channel, gate metal or fixed charge, and the layer was put at the interface by hand. The potentials have no explicit long-range electrostatics. PET-MAD's energies favour large dipoles more than r²SCAN's do, so it probably exaggerates differences between layers. The slab's free faces can set its gap. The melt's height is fixed by an assumed volume for each oxide, which the added thickness mostly repeats.", "note": "This is one small glass. Its step scatters from glass to glass by 0.6 to 1.2 V, depending on the layer, so only the mean of many is a prediction. A state's shares are as the DFT code divides it among the atoms, and another division would give other shares.", "zero_of_the_shifts": "The blank only adds HfO₂ to HfO₂, which should shift nothing, yet its vacuum step lies 0.26 ± 0.05 V from that of the stack with no layer, for an unknown cause. So the zero of these shifts is unsure by about that much, and those from the blank were mostly more negative than the measured ones. This layer's mean shift is negative from the blank and positive from the stack with no layer, so the calculation doesn't show which way it moves a threshold.", "threshold_shift_of_all_cells_V": {"mean": -0.071, "standard_error": 0.067, "cells": 128, "mean_from_the_stack_with_no_layer": 0.193}, "r2SCAN": {"vacuum_step_hafnia_less_silica_eV": -2.378, "slab_gap_eV": 4.139, "highest_filled_state_shares": {"Si": 0.04, "O": 0.96, "Hf": 0.0, "Ga": 0.0, "Te": 0.0}, "lowest_empty_state_shares": {"Si": 0.01, "O": 0.43, "Hf": 0.36, "Ga": 0.06, "Te": 0.14}, "threshold_shift_V": 0.583, "largest_force_left_eV_per_angstrom": 0.08, "dopants": {"Ga": {"effective_coordination_number": 3.82, "oxygen_bond_angstrom": 1.849, "share_of_its_oxygens_on_Si": 0.44, "share_of_its_oxygens_on_Hf": 0.39}, "Te": {"effective_coordination_number": 2.99, "oxygen_bond_angstrom": 1.882, "share_of_its_oxygens_on_Si": 0.5, "share_of_its_oxygens_on_Hf": 0.33}}, "Si_O_Si_bridges": 42, "oxygens_on_one_Si": 12, "O_O_bonds": 0}, "structure_from_the_learned_potentials": {"cell_angstrom": [10.5, 10.5, 29.0], "elements": "Si O O Si O O Si O O O O O O O O O O O Si Si O Si O O O O Si Si O O Si O O Si Si O Si O Si Si O O O O Si Si O O O O O O O Si Si O O O Si Si Si O O Si O O O Si O O O Si O O O O Hf O O O O Hf O O O O Hf O O O O O O Hf O Hf O O Hf O O O O Hf Hf Hf Hf Hf O Hf Hf Hf Hf O Hf Hf Hf O Hf O O O O Hf O Hf O O O O O O O O O O Hf O O Hf O Hf O O Ga Ga Ga O O O O O O Te O O Ga O Te Ga O O O O Ga", "tags": "001001101000110110010000100110111011001001111000011011011100100101110101111211211112112222121222212212221121211121221122111221112212122211222112111111111111111111111", "positions_angstrom": [[9.808, 4.388, 6.12], [6.827, 3.411, 7.914], [9.825, 6.884, 12.231], [0.954, 9.727, 6.568], [6.502, 7.398, 5.572], [4.829, 6.96, 10.115], [2.938, 4.478, 9.32], [2.878, 5.903, 8.476], [8.597, 7.504, 9.911], [0.759, 0.532, 5.582], [5.803, 4.938, 6.124], [9.678, 7.114, 7.576], [4.529, 5.141, 18.014], [4.664, 0.019, 11.386], [9.866, 4.404, 7.735], [3.023, 8.377, 9.301], [8.529, 1.593, 11.837], [4.779, 7.23, 7.409], [6.358, 0.833, 6.556], [8.619, 0.07, 11.245], [8.28, 4.0, 5.726], [10.03, 7.358, 6.012], [0.396, 3.266, 5.628], [7.738, 0.859, 7.454], [6.052, 4.829, 10.177], [0.888, 8.255, 5.886], [6.811, 3.658, 6.318], [9.996, 7.032, 10.653], [2.018, 10.272, 10.841], [4.859, 0.7, 7.272], [10.364, 4.233, 9.269], [2.596, 8.168, 12.095], [6.271, 0.277, 13.67], [3.263, 0.778, 7.706], [5.871, 3.539, 9.22], [3.434, 4.88, 10.831], [3.914, 7.117, 8.752], [10.159, 9.804, 7.59], [5.878, 9.982, 12.297], [6.037, 6.415, 6.767], [4.265, 3.652, 8.733], [7.622, 3.937, 12.354], [6.642, 2.468, 10.23], [1.467, 3.757, 9.267], [2.578, 8.954, 13.525], [0.844, 1.93, 6.432], [7.196, 6.24, 7.926], [6.655, 10.052, 5.575], [10.175, 5.834, 5.446], [3.046, 2.076, 11.707], [10.455, 5.648, 10.008], [2.39, 1.992, 6.996], [0.628, 8.123, 10.281], [3.305, 0.763, 10.826], [7.415, 8.677, 5.969], [9.572, 9.786, 12.27], [9.226, 3.408, 10.128], [3.428, 1.093, 9.263], [9.21, 0.554, 8.101], [8.287, 7.394, 8.344], [7.969, 2.953, 11.111], [6.299, 2.237, 5.711], [8.869, 8.301, 5.325], [2.088, 8.68, 10.602], [10.222, 1.77, 7.632], [5.264, 5.643, 12.598], [7.143, 9.884, 11.316], [4.898, 5.611, 11.021], [7.6, 8.695, 7.611], [9.058, 0.268, 9.69], [2.43, 9.941, 7.236], [6.326, 1.645, 14.51], [9.883, 3.65, 15.713], [9.654, 7.97, 19.696], [6.371, 5.49, 19.982], [6.211, 9.063, 23.664], [5.888, 3.525, 17.021], [4.264, 8.19, 18.337], [2.713, 9.065, 23.666], [8.853, 5.944, 17.495], [6.32, 7.965, 19.661], [9.512, 9.559, 18.478], [7.828, 3.284, 17.736], [4.458, 6.66, 21.662], [2.351, 10.485, 16.336], [0.998, 5.22, 18.07], [4.456, 2.662, 23.238], [9.709, 6.624, 23.623], [0.96, 9.384, 21.853], [2.71, 3.81, 23.675], [5.756, 8.961, 16.08], [6.207, 1.369, 23.609], [5.958, 2.724, 19.17], [2.71, 10.5, 22.132], [0.952, 1.414, 21.653], [6.212, 0.0, 22.136], [4.456, 1.409, 21.652], [3.121, 10.454, 13.611], [9.711, 0.004, 22.139], [9.711, 9.067, 23.671], [9.591, 5.414, 19.999], [4.461, 9.382, 21.847], [7.96, 1.413, 21.657], [4.461, 7.916, 23.242], [0.879, 1.595, 19.532], [7.802, 1.797, 19.412], [0.957, 2.662, 23.243], [2.725, 4.179, 18.405], [6.204, 3.811, 23.666], [0.792, 6.594, 19.584], [8.002, 6.714, 19.447], [9.736, 4.06, 17.671], [7.962, 7.916, 23.243], [6.184, 4.518, 15.332], [6.208, 5.25, 22.142], [2.708, 5.251, 22.148], [4.709, 6.577, 19.501], [0.764, 0.091, 18.231], [0.96, 7.918, 23.248], [9.708, 1.371, 23.613], [2.709, 2.785, 19.83], [2.688, 0.174, 19.958], [7.87, 0.269, 18.113], [9.71, 5.254, 22.149], [7.963, 6.662, 21.661], [2.725, 9.598, 18.204], [9.715, 2.747, 19.303], [6.157, 0.267, 19.999], [7.96, 4.136, 21.856], [7.964, 9.385, 21.85], [2.757, 5.66, 19.97], [2.71, 6.623, 23.619], [10.229, 8.75, 16.696], [2.706, 1.369, 23.604], [0.959, 4.137, 21.861], [6.213, 6.62, 23.613], [6.092, 9.383, 18.203], [1.646, 8.042, 18.668], [4.455, 4.133, 21.851], [7.958, 2.664, 23.243], [9.707, 3.813, 23.675], [4.439, 1.531, 19.55], [1.261, 2.704, 17.65], [0.956, 6.665, 21.665], [2.46, 1.885, 16.389], [0.707, 9.909, 15.646], [8.867, 7.453, 16.353], [8.542, 7.764, 14.636], [5.245, 2.576, 13.636], [4.496, 0.21, 18.052], [0.993, 8.881, 14.112], [10.114, 0.868, 15.396], [2.296, 2.516, 14.721], [5.336, 7.748, 14.715], [3.847, 2.754, 17.363], [7.876, 8.225, 17.785], [9.696, 8.303, 13.319], [9.639, 0.351, 20.08], [9.74, 2.378, 14.337], [3.377, 1.821, 13.453], [7.866, 2.204, 14.536], [5.541, 8.516, 12.969], [5.885, 1.746, 16.048], [3.43, 8.037, 14.637], [6.188, 4.315, 13.472]]}, "structure_after_r2SCAN": {"cell_angstrom": [10.5, 10.5, 29.0], "elements": "Si O O Si O O Si O O O O O O O O O O O Si Si O Si O O O O Si Si O O Si O O Si Si O Si O Si Si O O O O Si Si O O O O O O O Si Si O O O Si Si Si O O Si O O O Si O O O Si O O O O Hf O O O O Hf O O O O Hf O O O O O O Hf O Hf O O Hf O O O O Hf Hf Hf Hf Hf O Hf Hf Hf Hf O Hf Hf Hf O Hf O O O O Hf O Hf O O O O O O O O O O Hf O O Hf O Hf O O Ga Ga Ga O O O O O O Te O O Ga O Te Ga O O O O Ga", "tags": "001001101000110110010000100110111011001001111000011011011100100101110101111211211112112222121222212212221121211121221122111221112212122211222112111111111111111111111", "positions_angstrom": [[9.808, 4.388, 6.12], [6.827, 3.411, 7.914], [9.9, 6.846, 12.178], [0.954, 9.727, 6.568], [6.502, 7.398, 5.572], [4.835, 6.99, 10.1], [2.938, 4.474, 9.308], [2.878, 5.903, 8.476], [8.585, 7.465, 9.916], [0.759, 0.532, 5.582], [5.803, 4.938, 6.124], [9.678, 7.114, 7.576], [4.29, 5.204, 17.684], [4.59, 0.031, 11.297], [9.866, 4.404, 7.735], [3.017, 8.385, 9.256], [8.465, 1.588, 11.808], [4.779, 7.23, 7.409], [6.358, 0.833, 6.556], [8.558, 0.072, 11.195], [8.28, 4.0, 5.726], [10.03, 7.358, 6.012], [0.396, 3.266, 5.628], [7.738, 0.859, 7.454], [6.049, 4.842, 10.155], [0.888, 8.255, 5.886], [6.811, 3.658, 6.318], [10.014, 7.008, 10.598], [1.938, 10.297, 10.737], [4.859, 0.7, 7.272], [10.384, 4.211, 9.248], [2.542, 8.193, 11.991], [6.189, 0.284, 13.549], [3.263, 0.778, 7.706], [5.86, 3.548, 9.203], [3.436, 4.9, 10.812], [3.914, 7.117, 8.752], [10.159, 9.804, 7.59], [5.808, 9.985, 12.18], [6.037, 6.415, 6.767], [4.265, 3.652, 8.733], [7.658, 3.949, 12.309], [6.619, 2.475, 10.215], [1.48, 3.733, 9.254], [2.481, 8.997, 13.406], [0.844, 1.93, 6.432], [7.196, 6.24, 7.926], [6.655, 10.052, 5.575], [10.175, 5.834, 5.446], [2.976, 2.122, 11.586], [10.492, 5.623, 9.982], [2.39, 1.992, 6.996], [0.588, 8.134, 10.175], [3.23, 0.778, 10.767], [7.415, 8.677, 5.969], [9.506, 9.786, 12.203], [9.236, 3.389, 10.101], [3.418, 1.131, 9.234], [9.21, 0.554, 8.101], [8.287, 7.394, 8.344], [7.962, 2.959, 11.052], [6.299, 2.237, 5.711], [8.869, 8.301, 5.325], [2.038, 8.703, 10.508], [10.222, 1.77, 7.632], [5.27, 5.697, 12.546], [7.082, 9.896, 11.211], [4.895, 5.638, 10.982], [7.6, 8.695, 7.611], [9.054, 0.285, 9.677], [2.43, 9.941, 7.236], [6.211, 1.672, 14.347], [9.698, 3.791, 15.451], [9.425, 8.05, 19.378], [6.137, 5.571, 19.622], [5.971, 9.159, 23.31], [5.682, 3.593, 16.814], [4.035, 8.243, 17.989], [2.473, 9.162, 23.312], [8.603, 6.018, 17.203], [6.074, 8.047, 19.344], [9.287, 9.632, 18.153], [7.622, 3.333, 17.468], [4.217, 6.756, 21.308], [2.17, 10.55, 16.05], [0.768, 5.299, 17.744], [4.216, 2.759, 22.884], [9.469, 6.72, 23.269], [0.719, 9.481, 21.499], [2.469, 3.907, 23.322], [5.632, 9.063, 15.812], [5.967, 1.466, 23.255], [5.758, 2.814, 18.928], [2.47, 10.596, 21.779], [0.712, 1.511, 21.299], [5.971, 0.097, 21.782], [4.215, 1.506, 21.298], [3.003, 10.508, 13.461], [9.47, 0.1, 21.785], [9.471, 9.164, 23.317], [9.356, 5.49, 19.648], [4.22, 9.479, 21.493], [7.72, 1.51, 21.303], [4.221, 8.013, 22.889], [0.661, 1.676, 19.188], [7.601, 1.864, 19.088], [0.717, 2.758, 22.889], [2.488, 4.259, 18.104], [5.964, 3.907, 23.312], [0.552, 6.682, 19.234], [7.761, 6.804, 19.116], [9.506, 4.158, 17.398], [7.722, 8.013, 22.89], [6.086, 4.596, 15.18], [5.968, 5.347, 21.788], [2.468, 5.348, 21.794], [4.473, 6.656, 19.155], [0.535, 0.161, 17.89], [0.72, 8.015, 22.894], [9.467, 1.468, 23.26], [2.459, 2.897, 19.559], [2.453, 0.266, 19.608], [7.651, 0.339, 17.778], [9.469, 5.35, 21.795], [7.723, 6.759, 21.307], [2.516, 9.653, 17.878], [9.511, 2.835, 19.008], [5.934, 0.354, 19.66], [7.72, 4.233, 21.502], [7.723, 9.482, 21.497], [2.519, 5.756, 19.629], [2.47, 6.72, 23.265], [9.952, 8.856, 16.349], [2.465, 1.465, 23.25], [0.718, 4.234, 21.507], [5.972, 6.717, 23.26], [5.878, 9.475, 17.894], [1.391, 8.111, 18.286], [4.215, 4.23, 21.497], [7.718, 2.761, 22.889], [9.467, 3.91, 23.321], [4.2, 1.636, 19.191], [1.069, 2.772, 17.354], [0.715, 6.761, 21.311], [2.294, 1.93, 16.148], [0.506, 10.023, 15.385], [8.623, 7.516, 16.068], [8.288, 7.774, 14.352], [5.208, 2.616, 13.414], [4.272, 0.261, 17.739], [0.892, 8.89, 13.962], [10.06, 1.051, 15.111], [2.306, 2.685, 14.543], [5.231, 7.768, 14.537], [3.66, 2.751, 17.224], [7.653, 8.29, 17.498], [9.615, 8.28, 13.19], [9.398, 0.44, 19.732], [9.56, 2.53, 14.077], [3.331, 1.881, 13.316], [7.74, 2.231, 14.456], [5.459, 8.514, 12.813], [5.67, 1.817, 15.848], [3.342, 8.081, 14.502], [6.171, 4.337, 13.36]]}, "run_times": ["melt and quench of 2 cells with the learned potential PET-MAD, 64 runs (165 atoms): 2,039 to 6,008 s each on 4 vCPUs (AMD EPYC, Intel Xeon).", "r²SCAN relaxation, 128 runs (165 atoms): 120 to 684 s each on 16 vCPUs (AMD EPYC, Intel Xeon).", "HSE06 single point, 4 runs (165 atoms): 611 to 783 s each on 16 vCPUs (AMD EPYC)."]}